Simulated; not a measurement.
{"material": "amorphous Al₀.₇Pr₀.₃O₁.₅ on 4H-SiC", "family": "amorphous insulators on GaN and silicon carbide", "design": {"channel": "4H-SiC", "host": "Al", "guest": "Pr", "share": 0.3, "nitrogen": 0}, "what": "one periodic stack of amorphous Al₀.₇Pr₀.₃O₁.₅ and 4H-SiC(0001), with two interfaces", "formula": "Al28Pr12C120H24O72Si120", "method": "Quenched from the melt with the learned potential PET-MAD, and partly relaxed in r²SCAN (our DFT code) with the channel's inner planes held. The barriers use this stack's line-up, HSE06 edges for the channel, and dielectric-dependent PBE0 edges for the vibrating glass. The channel is two mirrored halves, whose backs are capped with hydrogen and face each other across a gap.", "check_against_measurements": {"summary": "Barriers for holes were compared with 18 photoemission values from three groups, mostly of simple oxides on GaN. A change of insulator within one group's values was 0.63 eV off, against 1.03 eV for predicting no change, but among the metal oxides alone it was hardly better than predicting no change. Barriers for electrons failed the same check (1.6 eV off, no better than no change), and oxynitrides, the interface's own dipole and the other properties are unchecked.", "properties": {"barrier for holes": {"bar": "missed, with an error in a change of 0.63 eV, where 0.5 was allowed and predicting no change gives 1.03", "least_change_taken_as_resolved": "0.65 eV"}}, "failed": {"barrier for electrons": "an error in a change of 1.63 eV, against a bar of 0.50 and 1.60 for predicting no change"}}, "known_limit": "Against 12 measured cases on GaN and SiC, ten of this method's conduction edges were within about 0.8 eV, as often high as low. MgO's was about 3 eV too low, and that of an oxide of Al and Ti 1.5 eV too high. So a change in the barrier for electrons between insulators was no better than predicting none. Where our DFT code holds a lanthanide's 4f shell in the core, it uses pslibrary's PAW files with an added f projector. That projector was set by agreement with VASP, so a repeat in VASP isn't wholly independent.", "caveats": ["The learned potential treated Pr as La. DFT has Pr with its 4f shell in the core, so the edges leave out any 4f levels.", "By our own rule, a cell is partly crystallised if its cations' strongest Bragg peak is over half a perfect crystal's. Glassy ones have 0.15 to 0.4 of it, and some lie between.", "The hybrid's gaps of these glasses can miss those of real films by about 2 eV either way. Silica's is 9.9 eV against a measured 8.9 (Afanas'ev and Stesmans, 2000), and MgO's barriers on GaN are 2.3 eV for holes and 0.1 for electrons, against a measured 1.2 and 2.8 (Supardan and colleagues, 2019)."], "against_photoemission": "This very pair wasn't compared. In the check's Al₂O₃ on 4H-SiC, the insulator's conduction edge over the channel's valence edge is 0.82 eV below one group's measured value, and the barrier for holes is 0.71 eV above one group's measured value. This design may miss by another amount.", "quench_ps": 13.8, "partly_crystallised": false, "strongest_bragg_peak_of_the_cations": 0.191, "barriers_ev": {"electrons": 1.422, "holes": 1.837}, "r2scan_gap_at_one_k_point_ev": 2.982, "largest_force_left_ev_angstrom": 0.047, "structure_from_learned_potential": {"lattice_angstrom": [[9.228, 5.328, 0.0], [-9.228, 5.328, 0.0], [0.0, 0.0, 44.606]], "sites_fractional": [["Si", 0.999, 0.5021, 0.6148], ["Si", 0.1655, 0.8323, 0.6148], ["Si", 0.001, 0.0046, 0.6123], ["Si", 0.1704, 0.3375, 0.6136], ["Si", 0.3363, 0.6632, 0.6162], ["Si", 0.3316, 0.1699, 0.6125], ["Si", 0.5021, 0.5034, 0.6159], ["Si", 0.6691, 0.8418, 0.6157], ["Si", 0.4925, 0.0002, 0.6149], ["Si", 0.6668, 0.3365, 0.6138], ["Si", 0.8355, 0.676, 0.6147], ["Si", 0.8336, 0.1698, 0.6129], ["C", 0.1683, 0.6668, 0.6019], ["C", 0.3291, 0.0002, 0.5999], ["C", 0.1661, 0.1703, 0.5991], ["C", 0.3362, 0.5014, 0.5999], ["C", 0.4987, 0.8351, 0.6017], ["C", 0.5008, 0.3368, 0.6006], ["C", 0.6665, 0.6718, 0.6014], ["C", 0.8341, 0.0036, 0.5996], ["C", 0.6636, 0.1663, 0.6006], ["C", 0.8348, 0.5055, 0.6006], ["C", 0.0031, 0.8377, 0.6], ["C", 0.0014, 0.3376, 0.6005], ["Si", 0.1669, 0.6664, 0.5584], ["Si", 0.3323, 0.9995, 0.5577], ["Si", 0.1665, 0.1673, 0.5572], ["Si", 0.3342, 0.5005, 0.5579], ["Si", 0.4997, 0.8334, 0.5586], ["Si", 0.5003, 0.3344, 0.558], ["Si", 0.6662, 0.6674, 0.5585], ["Si", 0.833, 0.0002, 0.5575], ["Si", 0.6656, 0.1661, 0.5579], ["Si", 0.8337, 0.5012, 0.5581], ["Si", 0.0008, 0.834, 0.5577], ["Si", 0.0004, 0.3344, 0.5578], ["C", 0.1667, 0.5, 0.5439], ["C", 0.3333, 0.8333, 0.5439], ["C", 0.1667, 1.0, 0.5439], ["C", 0.3333, 0.3333, 0.5439], ["C", 0.5, 0.6667, 0.5439], ["C", 0.5, 0.1667, 0.5439], ["C", 0.6667, 0.5, 0.5439], ["C", 0.8333, 0.8333, 0.5439], ["C", 0.6667, 1.0, 0.5439], ["C", 0.8333, 0.3333, 0.5439], ["C", 0.0, 0.6667, 0.5439], ["C", 0.0, 0.1667, 0.5439], ["Si", 0.1667, 0.5, 0.5015], ["Si", 0.3333, 0.8333, 0.5015], ["Si", 0.1667, 1.0, 0.5015], ["Si", 0.3333, 0.3333, 0.5015], ["Si", 0.5, 0.6667, 0.5015], ["Si", 0.5, 0.1667, 0.5015], ["Si", 0.6667, 0.5, 0.5015], ["Si", 0.8333, 0.8333, 0.5015], ["Si", 0.6667, 1.0, 0.5015], ["Si", 0.8333, 0.3333, 0.5015], ["Si", 0.0, 0.6667, 0.5015], ["Si", 0.0, 0.1667, 0.5015], ["C", 0.1667, 0.6667, 0.4873], ["C", 0.3333, 0.0, 0.4873], ["C", 0.1667, 0.1667, 0.4873], ["C", 0.3333, 0.5, 0.4873], ["C", 0.5, 0.8333, 0.4873], ["C", 0.5, 0.3333, 0.4873], ["C", 0.6667, 0.6667, 0.4873], ["C", 0.8333, 0.0, 0.4873], ["C", 0.6667, 0.1667, 0.4873], ["C", 0.8333, 0.5, 0.4873], ["C", 0.0, 0.8333, 0.4873], ["C", 0.0, 0.3333, 0.4873], ["Si", 0.1667, 0.6667, 0.445], ["Si", 0.3333, 0.0, 0.445], ["Si", 0.1667, 0.1667, 0.445], ["Si", 0.3333, 0.5, 0.445], ["Si", 0.5, 0.8333, 0.445], ["Si", 0.5, 0.3333, 0.445], ["Si", 0.6667, 0.6667, 0.445], ["Si", 0.8333, 0.0, 0.445], ["Si", 0.6667, 0.1667, 0.445], ["Si", 0.8333, 0.5, 0.445], ["Si", 0.0, 0.8333, 0.445], ["Si", 0.0, 0.3333, 0.445], ["C", 1.0, 0.5, 0.431], ["C", 0.1667, 0.8333, 0.431], ["C", 0.0, 0.0, 0.431], ["C", 0.1667, 0.3333, 0.431], ["C", 0.3333, 0.6667, 0.431], ["C", 0.3333, 0.1667, 0.431], ["C", 0.5, 0.5, 0.431], ["C", 0.6667, 0.8333, 0.431], ["C", 0.5, 1.0, 0.431], ["C", 0.6667, 0.3333, 0.431], ["C", 0.8333, 0.6667, 0.431], ["C", 0.8333, 0.1667, 0.431], ["Si", 1.0, 0.5, 0.3886], ["Si", 0.1667, 0.8333, 0.3886], ["Si", 0.0, 0.0, 0.3886], ["Si", 0.1667, 0.3333, 0.3886], ["Si", 0.3333, 0.6667, 0.3886], ["Si", 0.3333, 0.1667, 0.3886], ["Si", 0.5, 0.5, 0.3886], ["Si", 0.6667, 0.8333, 0.3886], ["Si", 0.5, 1.0, 0.3886], ["Si", 0.6667, 0.3333, 0.3886], ["Si", 0.8333, 0.6667, 0.3886], ["Si", 0.8333, 0.1667, 0.3886], ["C", 0.1667, 0.6667, 0.3744], ["C", 0.3333, 0.0, 0.3744], ["C", 0.1667, 0.1667, 0.3744], ["C", 0.3333, 0.5, 0.3744], ["C", 0.5, 0.8333, 0.3744], ["C", 0.5, 0.3333, 0.3744], ["C", 0.6667, 0.6667, 0.3744], ["C", 0.8333, 0.0, 0.3744], ["C", 0.6667, 0.1667, 0.3744], ["C", 0.8333, 0.5, 0.3744], ["C", 0.0, 0.8333, 0.3744], ["C", 0.0, 0.3333, 0.3744], ["H", 0.1667, 0.6667, 0.3505], ["H", 0.3333, 0.0, 0.3505], ["H", 0.1667, 0.1667, 0.3505], ["H", 0.3333, 0.5, 0.3505], ["H", 0.5, 0.8333, 0.3505], ["H", 0.5, 0.3333, 0.3505], ["H", 0.6667, 0.6667, 0.3505], ["H", 0.8333, 0.0, 0.3505], ["H", 0.6667, 0.1667, 0.3505], ["H", 0.8333, 0.5, 0.3505], ["H", 0.0, 0.8333, 0.3505], ["H", 0.0, 0.3333, 0.3505], ["Si", 0.0013, 0.4995, 0.0003], ["Si", 0.1641, 0.8376, 0.0011], ["Si", 0.0006, 0.0034, 0.0029], ["Si", 0.1625, 0.3339, 0.0002], ["Si", 0.3316, 0.6681, 0.9998], ["Si", 0.3348, 0.1723, 0.9985], ["Si", 0.4985, 0.4979, 0.0001], ["Si", 0.6678, 0.8364, 0.9997], ["Si", 0.4928, 0.9963, 0.9991], ["Si", 0.6617, 0.3297, 0.9986], ["Si", 0.8322, 0.6664, 0.0011], ["Si", 0.8307, 0.1634, 0.0007], ["C", 0.166, 0.6694, 0.014], ["C", 0.3315, 0.0034, 0.0137], ["C", 0.1681, 0.1701, 0.0138], ["C", 0.3318, 0.5006, 0.0134], ["C", 0.4992, 0.8332, 0.0133], ["C", 0.5005, 0.3339, 0.0142], ["C", 0.6648, 0.6673, 0.0134], ["C", 0.8323, 0.9996, 0.0152], ["C", 0.6628, 0.1645, 0.0128], ["C", 0.831, 0.4971, 0.0128], ["C", 0.9973, 0.8341, 0.0153], ["C", 0.9965, 0.3318, 0.0146], ["Si", 0.1667, 0.6672, 0.0565], ["Si", 0.3334, 0.001, 0.0562], ["Si", 0.1676, 0.1677, 0.0565], ["Si", 0.3331, 0.5002, 0.0563], ["Si", 0.4998, 0.8333, 0.0562], ["Si", 0.5003, 0.3332, 0.0564], ["Si", 0.6661, 0.6669, 0.0563], ["Si", 0.8329, 0.9997, 0.0571], ["Si", 0.6656, 0.1664, 0.056], ["Si", 0.8325, 0.4988, 0.0561], ["Si", 0.9995, 0.8333, 0.0573], ["Si", 0.9994, 0.333, 0.0567], ["C", 0.1667, 0.5, 0.0704], ["C", 0.3333, 0.8333, 0.0704], ["C", 0.1667, 1.0, 0.0704], ["C", 0.3333, 0.3333, 0.0704], ["C", 0.5, 0.6667, 0.0704], ["C", 0.5, 0.1667, 0.0704], ["C", 0.6667, 0.5, 0.0704], ["C", 0.8333, 0.8333, 0.0704], ["C", 0.6667, 1.0, 0.0704], ["C", 0.8333, 0.3333, 0.0704], ["C", 0.0, 0.6667, 0.0704], ["C", 0.0, 0.1667, 0.0704], ["Si", 0.1667, 0.5, 0.1129], ["Si", 0.3333, 0.8333, 0.1129], ["Si", 0.1667, 1.0, 0.1129], ["Si", 0.3333, 0.3333, 0.1129], ["Si", 0.5, 0.6667, 0.1129], ["Si", 0.5, 0.1667, 0.1129], ["Si", 0.6667, 0.5, 0.1129], ["Si", 0.8333, 0.8333, 0.1129], ["Si", 0.6667, 1.0, 0.1129], ["Si", 0.8333, 0.3333, 0.1129], ["Si", 0.0, 0.6667, 0.1129], ["Si", 0.0, 0.1667, 0.1129], ["C", 0.1667, 0.6667, 0.127], ["C", 0.3333, 0.0, 0.127], ["C", 0.1667, 0.1667, 0.127], ["C", 0.3333, 0.5, 0.127], ["C", 0.5, 0.8333, 0.127], ["C", 0.5, 0.3333, 0.127], ["C", 0.6667, 0.6667, 0.127], ["C", 0.8333, 0.0, 0.127], ["C", 0.6667, 0.1667, 0.127], ["C", 0.8333, 0.5, 0.127], ["C", 0.0, 0.8333, 0.127], ["C", 0.0, 0.3333, 0.127], ["Si", 0.1667, 0.6667, 0.1694], ["Si", 0.3333, 0.0, 0.1694], ["Si", 0.1667, 0.1667, 0.1694], ["Si", 0.3333, 0.5, 0.1694], ["Si", 0.5, 0.8333, 0.1694], ["Si", 0.5, 0.3333, 0.1694], ["Si", 0.6667, 0.6667, 0.1694], ["Si", 0.8333, 0.0, 0.1694], ["Si", 0.6667, 0.1667, 0.1694], ["Si", 0.8333, 0.5, 0.1694], ["Si", 0.0, 0.8333, 0.1694], ["Si", 0.0, 0.3333, 0.1694], ["C", 1.0, 0.5, 0.1833], ["C", 0.1667, 0.8333, 0.1833], ["C", 0.0, 0.0, 0.1833], ["C", 0.1667, 0.3333, 0.1833], ["C", 0.3333, 0.6667, 0.1833], ["C", 0.3333, 0.1667, 0.1833], ["C", 0.5, 0.5, 0.1833], ["C", 0.6667, 0.8333, 0.1833], ["C", 0.5, 1.0, 0.1833], ["C", 0.6667, 0.3333, 0.1833], ["C", 0.8333, 0.6667, 0.1833], ["C", 0.8333, 0.1667, 0.1833], ["Si", 1.0, 0.5, 0.2258], ["Si", 0.1667, 0.8333, 0.2258], ["Si", 0.0, 0.0, 0.2258], ["Si", 0.1667, 0.3333, 0.2258], ["Si", 0.3333, 0.6667, 0.2258], ["Si", 0.3333, 0.1667, 0.2258], ["Si", 0.5, 0.5, 0.2258], ["Si", 0.6667, 0.8333, 0.2258], ["Si", 0.5, 1.0, 0.2258], ["Si", 0.6667, 0.3333, 0.2258], ["Si", 0.8333, 0.6667, 0.2258], ["Si", 0.8333, 0.1667, 0.2258], ["C", 0.1667, 0.6667, 0.2399], ["C", 0.3333, 0.0, 0.2399], ["C", 0.1667, 0.1667, 0.2399], ["C", 0.3333, 0.5, 0.2399], ["C", 0.5, 0.8333, 0.2399], ["C", 0.5, 0.3333, 0.2399], ["C", 0.6667, 0.6667, 0.2399], ["C", 0.8333, 0.0, 0.2399], ["C", 0.6667, 0.1667, 0.2399], ["C", 0.8333, 0.5, 0.2399], ["C", 0.0, 0.8333, 0.2399], ["C", 0.0, 0.3333, 0.2399], ["H", 0.1667, 0.6667, 0.2639], ["H", 0.3333, 0.0, 0.2639], ["H", 0.1667, 0.1667, 0.2639], ["H", 0.3333, 0.5, 0.2639], ["H", 0.5, 0.8333, 0.2639], ["H", 0.5, 0.3333, 0.2639], ["H", 0.6667, 0.6667, 0.2639], ["H", 0.8333, 0.0, 0.2639], ["H", 0.6667, 0.1667, 0.2639], ["H", 0.8333, 0.5, 0.2639], ["H", 0.0, 0.8333, 0.2639], ["H", 0.0, 0.3333, 0.2639], ["Al", 0.1826, 0.3947, 0.8381], ["O", 0.8506, 0.7051, 0.6504], ["O", 0.2564, 0.786, 0.8015], ["O", 0.1594, 0.8217, 0.6532], ["O", 0.1415, 0.0327, 0.8857], ["Al", 0.3492, 0.4857, 0.6749], ["Al", 0.3209, 0.9732, 0.8218], ["O", 0.018, 0.4981, 0.9637], ["O", 0.0304, 0.7686, 0.9136], ["O", 0.051, 0.3206, 0.8699], ["O", 0.8722, 0.8723, 0.9213], ["O", 0.2726, 0.2923, 0.7769], ["Al", 0.125, 0.7006, 0.8315], ["O", 0.2561, 0.8547, 0.8543], ["O", 0.4494, 0.0885, 0.7048], ["Pr", 0.2826, 0.8212, 0.9222], ["Pr", 0.2923, 0.1665, 0.7355], ["O", 0.3182, 0.3543, 0.8372], ["O", 0.7914, 0.3031, 0.8896], ["O", 0.9899, 0.2692, 0.7523], ["O", 0.8416, 0.7684, 0.8648], ["O", 0.8527, 0.8669, 0.6973], ["Pr", 0.1714, 0.2381, 0.9159], ["Pr", 0.7007, 0.4161, 0.8455], ["O", 0.3048, 0.4831, 0.9175], ["Al", 0.9903, 0.8481, 0.6772], ["O", 0.966, 0.6912, 0.6975], ["O", 0.7801, 0.3441, 0.7036], ["O", 0.6837, 0.8517, 0.9625], ["O", 0.3408, 0.6431, 0.6524], ["O", 0.9991, 0.013, 0.6498], ["Al", 0.987, 0.836, 0.9475], ["Al", 0.1481, 0.3581, 0.7729], ["Al", 0.8201, 0.3224, 0.6677], ["O", 0.9067, 0.9289, 0.8075], ["Al", 0.0507, 0.9159, 0.7899], ["O", 0.6815, 0.3404, 0.65], ["Al", 0.3353, 0.0374, 0.6725], ["O", 0.6394, 0.4834, 0.9143], ["O", 0.1519, 0.3411, 0.9635], ["Al", 0.1828, 0.5038, 0.9436], ["O", 0.9766, 0.5635, 0.8549], ["Al", 0.3097, 0.6305, 0.7311], ["O", 0.1483, 0.8486, 0.9647], ["O", 0.2915, 0.3178, 0.6979], ["Al", 0.975, 0.8683, 0.8898], ["O", 0.8469, 0.676, 0.9643], ["O", 0.2235, 0.5766, 0.8472], ["Al", 0.0803, 0.5038, 0.8742], ["Al", 0.8415, 0.0142, 0.6743], ["Al", 0.5973, 0.2026, 0.7906], ["O", 0.4738, 0.9813, 0.9627], ["Al", 0.6156, 0.2339, 0.7227], ["O", 0.5276, 0.7731, 0.8031], ["Al", 0.8462, 0.9992, 0.9438], ["O", 0.3164, 0.1627, 0.6491], ["O", 0.0382, 0.9251, 0.7516], ["O", 0.8255, 0.1403, 0.9643], ["O", 0.5499, 0.356, 0.7299], ["O", 0.9987, 0.002, 0.9651], ["Al", 0.8477, 0.7623, 0.8266], ["O", 0.8706, 0.1089, 0.9109], ["Al", 0.8841, 0.1388, 0.7262], ["Pr", 0.5102, 0.8572, 0.8512], ["Al", 0.5014, 0.3433, 0.9399], ["O", 0.2039, 0.6465, 0.7038], ["Al", 0.4212, 0.8298, 0.7832], ["O", 0.4908, 0.0135, 0.8035], ["Pr", 0.6987, 0.5546, 0.6978], ["O", 0.6484, 0.3218, 0.9605], ["O", 0.3207, 0.6633, 0.9624], ["O", 0.3913, 0.2604, 0.906], ["Pr", 0.6362, 0.1072, 0.9257], ["O", 0.2746, 0.5345, 0.7638], ["O", 0.5029, 0.4885, 0.9634], ["O", 0.459, 0.9944, 0.6513], ["O", 0.1863, 0.3372, 0.6503], ["O", 0.7247, 0.6783, 0.7444], ["O", 0.1099, 0.5557, 0.9114], ["O", 0.4291, 0.0352, 0.8986], ["Pr", 0.5072, 0.8657, 0.6923], ["O", 0.6857, 0.877, 0.6519], ["Pr", 0.8609, 0.5118, 0.9248], ["O", 0.9875, 0.4928, 0.6534], ["Al", 0.3346, 0.1104, 0.8811], ["O", 0.6955, 0.5985, 0.8168], ["O", 0.9989, 0.1508, 0.6957], ["Al", 0.0845, 0.6503, 0.6793], ["O", 0.7329, 0.0559, 0.7005], ["O", 0.5143, 0.3081, 0.7966], ["O", 0.0087, 0.7613, 0.8134], ["O", 0.5011, 0.5039, 0.6528], ["O", 0.6483, 0.1708, 0.7561], ["Al", 0.861, 0.1891, 0.8767], ["Al", 0.8592, 0.86, 0.7379], ["O", 0.393, 0.1468, 0.8437], ["Pr", 0.5611, 0.6576, 0.9226], ["O", 0.4326, 0.6086, 0.7064], ["Al", 0.1561, 0.1786, 0.6745], ["O", 0.7452, 0.2817, 0.8151], ["O", 0.8144, 0.988, 0.751], ["O", 0.3473, 0.197, 0.9621], ["O", 0.5118, 0.8297, 0.9024], ["O", 0.84, 0.1803, 0.65], ["O", 0.2308, 0.0448, 0.7996], ["Al", 0.3357, 0.237, 0.812], ["O", 0.0646, 0.32, 0.8084], ["Pr", 0.8325, 0.1074, 0.7974], ["Pr", 0.5371, 0.5558, 0.7773], ["O", 0.1665, 0.0124, 0.6905], ["O", 0.7482, 0.055, 0.8514], ["O", 0.4228, 0.8114, 0.7444]]}, "structure_after_r2scan": {"lattice_angstrom": [[9.228, 5.328, 0.0], [-9.228, 5.328, 0.0], [0.0, 0.0, 44.606]], "sites_fractional": [["Si", 0.9994, 0.5005, 0.6148], ["Si", 0.1664, 0.8307, 0.6147], ["Si", 0.0001, 0.0022, 0.6126], ["Si", 0.17, 0.335, 0.6137], ["Si", 0.3367, 0.6613, 0.6161], ["Si", 0.3312, 0.1667, 0.6129], ["Si", 0.5021, 0.5005, 0.6159], ["Si", 0.6683, 0.8394, 0.6157], ["Si", 0.4929, 0.9976, 0.6147], ["Si", 0.6672, 0.3345, 0.614], ["Si", 0.8351, 0.6732, 0.615], ["Si", 0.8334, 0.1676, 0.6131], ["C", 0.1684, 0.6651, 0.6019], ["C", 0.3296, 0.9985, 0.5998], ["C", 0.1658, 0.1678, 0.5993], ["C", 0.3359, 0.499, 0.6], ["C", 0.4988, 0.8331, 0.6014], ["C", 0.5005, 0.3339, 0.6007], ["C", 0.6665, 0.6696, 0.6016], ["C", 0.8338, 0.0017, 0.5997], ["C", 0.664, 0.1647, 0.6006], ["C", 0.8348, 0.5038, 0.6007], ["C", 0.003, 0.8358, 0.6003], ["C", 0.0013, 0.3356, 0.6006], ["Si", 0.167, 0.6662, 0.5585], ["Si", 0.3323, 0.9993, 0.5577], ["Si", 0.1665, 0.1669, 0.5574], ["Si", 0.3342, 0.5, 0.5581], ["Si", 0.4997, 0.8329, 0.5586], ["Si", 0.5002, 0.3338, 0.5582], ["Si", 0.6661, 0.667, 0.5587], ["Si", 0.833, 1.0, 0.5576], ["Si", 0.6656, 0.1657, 0.5581], ["Si", 0.8337, 0.501, 0.5583], ["Si", 0.0009, 0.8338, 0.5579], ["Si", 0.0005, 0.3341, 0.558], ["C", 0.1667, 0.5, 0.5439], ["C", 0.3333, 0.8333, 0.5439], ["C", 0.1667, 1.0, 0.5439], ["C", 0.3333, 0.3333, 0.5439], ["C", 0.5, 0.6667, 0.5439], ["C", 0.5, 0.1667, 0.5439], ["C", 0.6667, 0.5, 0.5439], ["C", 0.8333, 0.8333, 0.5439], ["C", 0.6667, 1.0, 0.5439], ["C", 0.8333, 0.3333, 0.5439], ["C", 0.0, 0.6667, 0.5439], ["C", 0.0, 0.1667, 0.5439], ["Si", 0.1667, 0.5, 0.5015], ["Si", 0.3333, 0.8333, 0.5015], ["Si", 0.1667, 1.0, 0.5015], ["Si", 0.3333, 0.3333, 0.5015], ["Si", 0.5, 0.6667, 0.5015], ["Si", 0.5, 0.1667, 0.5015], ["Si", 0.6667, 0.5, 0.5015], ["Si", 0.8333, 0.8333, 0.5015], ["Si", 0.6667, 1.0, 0.5015], ["Si", 0.8333, 0.3333, 0.5015], ["Si", 0.0, 0.6667, 0.5015], ["Si", 0.0, 0.1667, 0.5015], ["C", 0.1667, 0.6667, 0.4873], ["C", 0.3333, 0.0, 0.4873], ["C", 0.1667, 0.1667, 0.4873], ["C", 0.3333, 0.5, 0.4873], ["C", 0.5, 0.8333, 0.4873], ["C", 0.5, 0.3333, 0.4873], ["C", 0.6667, 0.6667, 0.4873], ["C", 0.8333, 0.0, 0.4873], ["C", 0.6667, 0.1667, 0.4873], ["C", 0.8333, 0.5, 0.4873], ["C", 0.0, 0.8333, 0.4873], ["C", 0.0, 0.3333, 0.4873], ["Si", 0.1667, 0.6667, 0.445], ["Si", 0.3333, 0.0, 0.445], ["Si", 0.1667, 0.1667, 0.445], ["Si", 0.3333, 0.5, 0.445], ["Si", 0.5, 0.8333, 0.445], ["Si", 0.5, 0.3333, 0.445], ["Si", 0.6667, 0.6667, 0.445], ["Si", 0.8333, 0.0, 0.445], ["Si", 0.6667, 0.1667, 0.445], ["Si", 0.8333, 0.5, 0.445], ["Si", 0.0, 0.8333, 0.445], ["Si", 0.0, 0.3333, 0.445], ["C", 1.0, 0.5, 0.431], ["C", 0.1667, 0.8333, 0.431], ["C", 0.0, 0.0, 0.431], ["C", 0.1667, 0.3333, 0.431], ["C", 0.3333, 0.6667, 0.431], ["C", 0.3333, 0.1667, 0.431], ["C", 0.5, 0.5, 0.431], ["C", 0.6667, 0.8333, 0.431], ["C", 0.5, 1.0, 0.431], ["C", 0.6667, 0.3333, 0.431], ["C", 0.8333, 0.6667, 0.431], ["C", 0.8333, 0.1667, 0.431], ["Si", 1.0, 0.5, 0.3886], ["Si", 0.1667, 0.8333, 0.3886], ["Si", 0.0, 0.0, 0.3886], ["Si", 0.1667, 0.3333, 0.3886], ["Si", 0.3333, 0.6667, 0.3886], ["Si", 0.3333, 0.1667, 0.3886], ["Si", 0.5, 0.5, 0.3886], ["Si", 0.6667, 0.8333, 0.3886], ["Si", 0.5, 1.0, 0.3886], ["Si", 0.6667, 0.3333, 0.3886], ["Si", 0.8333, 0.6667, 0.3886], ["Si", 0.8333, 0.1667, 0.3886], ["C", 0.1667, 0.6667, 0.3744], ["C", 0.3333, 0.0, 0.3744], ["C", 0.1667, 0.1667, 0.3744], ["C", 0.3333, 0.5, 0.3744], ["C", 0.5, 0.8333, 0.3744], ["C", 0.5, 0.3333, 0.3744], ["C", 0.6667, 0.6667, 0.3744], ["C", 0.8333, 0.0, 0.3744], ["C", 0.6667, 0.1667, 0.3744], ["C", 0.8333, 0.5, 0.3744], ["C", 0.0, 0.8333, 0.3744], ["C", 0.0, 0.3333, 0.3744], ["H", 0.1667, 0.6667, 0.3505], ["H", 0.3333, 0.0, 0.3505], ["H", 0.1667, 0.1667, 0.3505], ["H", 0.3333, 0.5, 0.3505], ["H", 0.5, 0.8333, 0.3505], ["H", 0.5, 0.3333, 0.3505], ["H", 0.6667, 0.6667, 0.3505], ["H", 0.8333, 0.0, 0.3505], ["H", 0.6667, 0.1667, 0.3505], ["H", 0.8333, 0.5, 0.3505], ["H", 0.0, 0.8333, 0.3505], ["H", 0.0, 0.3333, 0.3505], ["Si", 0.0021, 0.4978, 0.9999], ["Si", 0.1659, 0.8362, 0.0011], ["Si", 0.002, 0.0015, 0.0028], ["Si", 0.1627, 0.3322, 0.0004], ["Si", 0.3325, 0.6666, 0.9996], ["Si", 0.3354, 0.1713, 0.9983], ["Si", 0.5, 0.4962, 1.0], ["Si", 0.6688, 0.8337, 0.9996], ["Si", 0.494, 0.9951, 0.9986], ["Si", 0.6636, 0.328, 0.9983], ["Si", 0.8334, 0.6639, 0.0008], ["Si", 0.831, 0.1607, 0.0003], ["C", 0.1668, 0.6679, 0.0139], ["C", 0.333, 0.0025, 0.0136], ["C", 0.1685, 0.1685, 0.0139], ["C", 0.3329, 0.4992, 0.0134], ["C", 0.5002, 0.8318, 0.0131], ["C", 0.5017, 0.3322, 0.0141], ["C", 0.6661, 0.6654, 0.0134], ["C", 0.8334, 0.9976, 0.0152], ["C", 0.6639, 0.1629, 0.0127], ["C", 0.8321, 0.4954, 0.0128], ["C", 0.9984, 0.8325, 0.0152], ["C", 0.9966, 0.33, 0.0145], ["Si", 0.1668, 0.6669, 0.0563], ["Si", 0.3337, 0.001, 0.056], ["Si", 0.1676, 0.1674, 0.0565], ["Si", 0.3333, 0.5, 0.0561], ["Si", 0.5, 0.8329, 0.0559], ["Si", 0.5004, 0.3327, 0.0562], ["Si", 0.6664, 0.6665, 0.0562], ["Si", 0.833, 0.9994, 0.0569], ["Si", 0.6658, 0.1661, 0.0557], ["Si", 0.8326, 0.4984, 0.0559], ["Si", 0.9996, 0.833, 0.0571], ["Si", 0.999, 0.3325, 0.0565], ["C", 0.1667, 0.5, 0.0704], ["C", 0.3333, 0.8333, 0.0704], ["C", 0.1667, 1.0, 0.0704], ["C", 0.3333, 0.3333, 0.0704], ["C", 0.5, 0.6667, 0.0704], ["C", 0.5, 0.1667, 0.0704], ["C", 0.6667, 0.5, 0.0704], ["C", 0.8333, 0.8333, 0.0704], ["C", 0.6667, 1.0, 0.0704], ["C", 0.8333, 0.3333, 0.0704], ["C", 0.0, 0.6667, 0.0704], ["C", 0.0, 0.1667, 0.0704], ["Si", 0.1667, 0.5, 0.1129], ["Si", 0.3333, 0.8333, 0.1129], ["Si", 0.1667, 1.0, 0.1129], ["Si", 0.3333, 0.3333, 0.1129], ["Si", 0.5, 0.6667, 0.1129], ["Si", 0.5, 0.1667, 0.1129], ["Si", 0.6667, 0.5, 0.1129], ["Si", 0.8333, 0.8333, 0.1129], ["Si", 0.6667, 1.0, 0.1129], ["Si", 0.8333, 0.3333, 0.1129], ["Si", 0.0, 0.6667, 0.1129], ["Si", 0.0, 0.1667, 0.1129], ["C", 0.1667, 0.6667, 0.127], ["C", 0.3333, 0.0, 0.127], ["C", 0.1667, 0.1667, 0.127], ["C", 0.3333, 0.5, 0.127], ["C", 0.5, 0.8333, 0.127], ["C", 0.5, 0.3333, 0.127], ["C", 0.6667, 0.6667, 0.127], ["C", 0.8333, 0.0, 0.127], ["C", 0.6667, 0.1667, 0.127], ["C", 0.8333, 0.5, 0.127], ["C", 0.0, 0.8333, 0.127], ["C", 0.0, 0.3333, 0.127], ["Si", 0.1667, 0.6667, 0.1694], ["Si", 0.3333, 0.0, 0.1694], ["Si", 0.1667, 0.1667, 0.1694], ["Si", 0.3333, 0.5, 0.1694], ["Si", 0.5, 0.8333, 0.1694], ["Si", 0.5, 0.3333, 0.1694], ["Si", 0.6667, 0.6667, 0.1694], ["Si", 0.8333, 0.0, 0.1694], ["Si", 0.6667, 0.1667, 0.1694], ["Si", 0.8333, 0.5, 0.1694], ["Si", 0.0, 0.8333, 0.1694], ["Si", 0.0, 0.3333, 0.1694], ["C", 1.0, 0.5, 0.1833], ["C", 0.1667, 0.8333, 0.1833], ["C", 0.0, 0.0, 0.1833], ["C", 0.1667, 0.3333, 0.1833], ["C", 0.3333, 0.6667, 0.1833], ["C", 0.3333, 0.1667, 0.1833], ["C", 0.5, 0.5, 0.1833], ["C", 0.6667, 0.8333, 0.1833], ["C", 0.5, 1.0, 0.1833], ["C", 0.6667, 0.3333, 0.1833], ["C", 0.8333, 0.6667, 0.1833], ["C", 0.8333, 0.1667, 0.1833], ["Si", 1.0, 0.5, 0.2258], ["Si", 0.1667, 0.8333, 0.2258], ["Si", 0.0, 0.0, 0.2258], ["Si", 0.1667, 0.3333, 0.2258], ["Si", 0.3333, 0.6667, 0.2258], ["Si", 0.3333, 0.1667, 0.2258], ["Si", 0.5, 0.5, 0.2258], ["Si", 0.6667, 0.8333, 0.2258], ["Si", 0.5, 1.0, 0.2258], ["Si", 0.6667, 0.3333, 0.2258], ["Si", 0.8333, 0.6667, 0.2258], ["Si", 0.8333, 0.1667, 0.2258], ["C", 0.1667, 0.6667, 0.2399], ["C", 0.3333, 0.0, 0.2399], ["C", 0.1667, 0.1667, 0.2399], ["C", 0.3333, 0.5, 0.2399], ["C", 0.5, 0.8333, 0.2399], ["C", 0.5, 0.3333, 0.2399], ["C", 0.6667, 0.6667, 0.2399], ["C", 0.8333, 0.0, 0.2399], ["C", 0.6667, 0.1667, 0.2399], ["C", 0.8333, 0.5, 0.2399], ["C", 0.0, 0.8333, 0.2399], ["C", 0.0, 0.3333, 0.2399], ["H", 0.1667, 0.6667, 0.2639], ["H", 0.3333, 0.0, 0.2639], ["H", 0.1667, 0.1667, 0.2639], ["H", 0.3333, 0.5, 0.2639], ["H", 0.5, 0.8333, 0.2639], ["H", 0.5, 0.3333, 0.2639], ["H", 0.6667, 0.6667, 0.2639], ["H", 0.8333, 0.0, 0.2639], ["H", 0.6667, 0.1667, 0.2639], ["H", 0.8333, 0.5, 0.2639], ["H", 0.0, 0.8333, 0.2639], ["H", 0.0, 0.3333, 0.2639], ["Al", 0.1961, 0.3861, 0.8384], ["O", 0.85, 0.7, 0.6507], ["O", 0.2644, 0.7756, 0.8001], ["O", 0.1645, 0.8216, 0.6534], ["O", 0.148, 0.0283, 0.8865], ["Al", 0.3481, 0.4763, 0.6747], ["Al", 0.3276, 0.9619, 0.8209], ["O", 0.019, 0.4953, 0.9634], ["O", 0.0359, 0.763, 0.9138], ["O", 0.0626, 0.3139, 0.8705], ["O", 0.8755, 0.8654, 0.9212], ["O", 0.2862, 0.2859, 0.7762], ["Al", 0.1362, 0.6894, 0.8304], ["O", 0.2693, 0.8425, 0.8533], ["O", 0.4415, 0.0688, 0.7044], ["Pr", 0.2882, 0.8191, 0.9233], ["Pr", 0.2938, 0.1549, 0.7341], ["O", 0.3365, 0.3529, 0.8355], ["O", 0.7995, 0.2977, 0.8901], ["O", 0.9938, 0.253, 0.7535], ["O", 0.8513, 0.7595, 0.8648], ["O", 0.8469, 0.8577, 0.6977], ["Pr", 0.1805, 0.2281, 0.9194], ["Pr", 0.7164, 0.4049, 0.8437], ["O", 0.3111, 0.4772, 0.9182], ["Al", 0.984, 0.8398, 0.6779], ["O", 0.9656, 0.6842, 0.6976], ["O", 0.7796, 0.3388, 0.7035], ["O", 0.6867, 0.8447, 0.9623], ["O", 0.3425, 0.6406, 0.6522], ["O", 0.9958, 0.0092, 0.6501], ["Al", 0.9899, 0.83, 0.9473], ["Al", 0.1562, 0.3461, 0.7729], ["Al", 0.8232, 0.321, 0.6676], ["O", 0.9178, 0.9205, 0.8081], ["Al", 0.0589, 0.9064, 0.7893], ["O", 0.6842, 0.3388, 0.6502], ["Al", 0.3257, 0.021, 0.6717], ["O", 0.6459, 0.4833, 0.9142], ["O", 0.1515, 0.3381, 0.9638], ["Al", 0.1872, 0.5, 0.9431], ["O", 0.986, 0.5514, 0.8536], ["Al", 0.3147, 0.6232, 0.7311], ["O", 0.1522, 0.847, 0.9646], ["O", 0.288, 0.309, 0.6979], ["Al", 0.9813, 0.8631, 0.8898], ["O", 0.851, 0.6709, 0.9642], ["O", 0.234, 0.5673, 0.8469], ["Al", 0.0925, 0.4976, 0.874], ["Al", 0.8369, 0.0079, 0.6748], ["Al", 0.6072, 0.1909, 0.7895], ["O", 0.4759, 0.9801, 0.9623], ["Al", 0.6134, 0.2168, 0.7213], ["O", 0.5315, 0.7567, 0.804], ["Al", 0.8495, 0.9925, 0.9438], ["O", 0.3126, 0.1531, 0.6494], ["O", 0.0368, 0.9149, 0.7513], ["O", 0.8233, 0.1321, 0.9642], ["O", 0.5453, 0.3368, 0.7286], ["O", 0.0025, 0.9989, 0.9649], ["Al", 0.8592, 0.7531, 0.8267], ["O", 0.8814, 0.1056, 0.9115], ["Al", 0.8782, 0.1262, 0.7273], ["Pr", 0.5164, 0.8534, 0.8511], ["Al", 0.5092, 0.3427, 0.9396], ["O", 0.212, 0.6511, 0.7042], ["Al", 0.4313, 0.8188, 0.783], ["O", 0.5007, 0.0026, 0.8037], ["Pr", 0.6973, 0.5416, 0.698], ["O", 0.6528, 0.3191, 0.9601], ["O", 0.3215, 0.6602, 0.9623], ["O", 0.3989, 0.2565, 0.9061], ["Pr", 0.6416, 0.0951, 0.9244], ["O", 0.279, 0.5232, 0.7633], ["O", 0.508, 0.4869, 0.9635], ["O", 0.4581, 0.9871, 0.6509], ["O", 0.1855, 0.3322, 0.6505], ["O", 0.7222, 0.6642, 0.7442], ["O", 0.1186, 0.5548, 0.911], ["O", 0.4329, 0.0302, 0.8985], ["Pr", 0.5008, 0.8537, 0.691], ["O", 0.6829, 0.8733, 0.6519], ["Pr", 0.8676, 0.5074, 0.9245], ["O", 0.9901, 0.4919, 0.6535], ["Al", 0.3414, 0.1079, 0.881], ["O", 0.7091, 0.5883, 0.8166], ["O", 0.9937, 0.1434, 0.6962], ["Al", 0.0881, 0.6481, 0.6798], ["O", 0.728, 0.0465, 0.7011], ["O", 0.5275, 0.2985, 0.7969], ["O", 0.021, 0.7545, 0.8133], ["O", 0.5008, 0.4971, 0.6528], ["O", 0.6508, 0.1569, 0.7546], ["Al", 0.8727, 0.1844, 0.8771], ["Al", 0.8557, 0.8478, 0.7384], ["O", 0.3942, 0.1338, 0.8432], ["Pr", 0.5659, 0.6524, 0.9233], ["O", 0.4325, 0.6005, 0.7054], ["Al", 0.1506, 0.1707, 0.6748], ["O", 0.7579, 0.2668, 0.813], ["O", 0.8109, 0.9749, 0.7519], ["O", 0.3463, 0.1983, 0.9619], ["O", 0.5237, 0.8331, 0.9036], ["O", 0.8399, 0.1773, 0.6503], ["O", 0.2414, 0.0358, 0.7978], ["Al", 0.3468, 0.2275, 0.8112], ["O", 0.0768, 0.3055, 0.809], ["Pr", 0.8462, 0.0994, 0.7981], ["Pr", 0.5403, 0.5433, 0.7789], ["O", 0.1605, 0.0037, 0.6907], ["O", 0.7567, 0.0494, 0.8523], ["O", 0.4331, 0.8023, 0.7444]]}, "definitions": "The barrier for holes is the channel's valence edge less the insulator's, and that for electrons is the insulator's conduction edge less the channel's. By our own rule, the glass's valence edge passes over one filled level for every 20 anions, which in oxides usually puts it 0.2 to 0.7 eV under the highest, and with nitrogen can put it further. Its conduction edge passes over up to as many empty levels that are spread over fewer than ten atoms.", "run_times": ["r²SCAN and HSE06 on the channel's crystal in our DFT code (8 atoms): 8 s on 16 vCPUs (Intel Xeon).", "melt, quench and vibrations of the glass with PET-MAD, 6 runs (110 atoms): 1,862 to 3,387 s each on 4 vCPUs (AMD EPYC).", "r²SCAN relaxation of the glass in our DFT code, 6 runs (110 atoms): 155 to 462 s each on 16 vCPUs (AMD EPYC, Intel Xeon).", "levels of the glass in our DFT code, once with HSE06 and twice with dielectric-dependent PBE0, 6 runs (110 atoms): 169 to 486 s each on 16 vCPUs (AMD EPYC, Intel Xeon).", "melt and quench of the insulator on the channel with PET-MAD, 10 runs (280 atoms): 655 to 1,604 s each on 16 vCPUs (AMD EPYC, Intel Xeon).", "r²SCAN relaxation of the stack in our DFT code, 10 runs (376 atoms): 203 to 529 s each on 16 vCPUs (Intel Xeon)."]}